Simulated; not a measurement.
{"formula": "V6MnRh", "space_group": "Amm2", "property": "magnetic ordering temperature, exchange couplings and magnons", "method": {"name": "r²SCAN linear response, with a classical Monte Carlo", "program": "The DFT code and UppASD 6.0.2"}, "notes": ["The spins are turned slightly, with all the electrons free to relax, and the energy is mapped on E = −Σ J e·e over pairs of unit vectors, so a positive J favours parallel spins.", "The model leaves out anisotropy, which can hold a collinear order against a small gain.", "The Curie–Weiss temperature is much rougher than an ordering temperature, and can have the wrong sign where couplings compete.", "A coupling's neighbours are the number of such pairs that an atom of its first site has, on average.", "An element's sites are numbered as they come in the structure.", "The remaining notes are on the crystal's structure and ground state.", "r²SCAN can give a metal moments that are too large, or that the real one lacks, and can choose the wrong order."], "caution": "Some of these results are doubtful; see the notes after them.", "values": {"curie_temperature_K": null, "mean_field_temperature_K": null, "curie_weiss_temperature_K": -1510, "model_keeps_the_order": false, "magnon_bandwidth_meV": null, "mean_spins_with_what_they_induce_μB": {"V1": 0.49, "V2": 0.45, "V3": 0.46, "V4": 0.47, "Mn": 1.14}, "chief_couplings": [{"pair": "V1–V3", "distance_Å": 2.52, "neighbours": 2, "spins": "opposed", "J_meV": -14.5}, {"pair": "V3–Mn", "distance_Å": 2.52, "neighbours": 1, "spins": "opposed", "J_meV": -42.4}, {"pair": "V3–Mn", "distance_Å": 2.6, "neighbours": 1, "spins": "opposed", "J_meV": -28.5}, {"pair": "V2–V3", "distance_Å": 2.53, "neighbours": 4, "spins": "opposed", "J_meV": -8.9}, {"pair": "V4–Mn", "distance_Å": 2.55, "neighbours": 2, "spins": "opposed", "J_meV": -37.5}, {"pair": "V1–V4", "distance_Å": 2.56, "neighbours": 4, "spins": "opposed", "J_meV": -9.5}, {"pair": "V2–V4", "distance_Å": 2.56, "neighbours": 4, "spins": "opposed", "J_meV": -9.6}, {"pair": "Mn–Mn", "distance_Å": 4.16, "neighbours": 2, "spins": "parallel", "J_meV": -17.8}]}, "structure": {"cell": {"a": 4.161, "b": 5.935, "c": 8.363}, "sites": [["V", "2a", 0, 0, 0], ["V", "2b", 0.5, 0, 0.2467], ["V", "4d", 0, 0.2421, 0.2474], ["V", "4e", 0.5, 0.2476, 0.4977], ["Mn", "2a", 0, 0, 0.4954], ["Rh", "2b", 0.5, 0, 0.747]], "relaxed_in": "r²SCAN", "starting_structure": "a calculated one from the Alexandria database"}, "ground_state": {"method": "r²SCAN", "program": "dft", "energy_above_hull_meV_per_atom": 49, "magnetic_order": "ferrimagnetic"}, "notes_on_the_results": {"notes": ["In this calculation it is a metal.", "All of one atom's couplings add up to: V1 +51.6, V2 +46.9, V3 +61.2, V4 +58.6, Mn +238 meV. In such a sum each counts as positive where it favours this order. The model fades them out between 12 and 24 Å, and each sum is of the faded ones, though the chief couplings are given whole. In the model, parallel spins lie 209 meV per spin above this order, with the structure held.", "Cooled in UppASD, the model ends in a spiral or canted state, 2.7 meV per spin below this order. That gain is 6.1% of the cooled state's energy. In that state the V4–Mn pairs at 4.92 Å that are opposed in this order have a mean cosine of −0.08, and the V4–V4 pairs at 5.13 Å that are parallel in this order have a mean cosine of +0.23.", "In a classical Monte Carlo (UppASD) the cooled state orders at 139 K, against 432 K in mean field. Since that state isn't the collinear order that was calculated, neither of its temperatures is given as a value. Couplings from small turns may not hold so far from the calculated order, so they suggest only that turning some spins would lower it. Moments this small change their size as they turn, which the model leaves out, so the temperatures may be wrong by a factor of two or more. In a ferrimagnet the Curie–Weiss temperature describes only the susceptibility far above the transition, and says little about the transition itself.", "The response is on a k-mesh of 1,000 points, with a smearing of 0.1 eV.", "A metal's distant couplings converge slowly. In our test on 142 metals of up to 16 atoms, by the force theorem, a k-mesh 1.5 times as fine, with the couplings faded out by 36 Å, changed the mean-field temperature by a median 1%. It changed those stiffnesses and magnon speeds that we would give as values by a median 3%, and one in ten by over 14%, and it reversed the order's stability against small turns in 9 of the metals."]}, "run_times": {"this_property": ["r²SCAN single point (8 atoms, 160 k-points, spin-polarised, light settings): 15 s on 4 vCPUs (AMD EPYC).", "r²SCAN single point with exchange couplings (8 atoms, 1,000 k-points, spin-polarised): 39 min on 8 vCPUs (Intel Xeon).", "UppASD, classical Heisenberg Monte Carlo temperature scan with the model's ground state (7 spins and 13,821 couplings per cell, supercells of some thousands of spins): 17 min on 4 vCPUs (Intel Xeon).", "Together these used 6.3 vCPU-hours."]}}